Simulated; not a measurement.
{"formula": "Ca2Y3Si3O13", "space_group": "P6_3/m", "property": "lattice thermal conductivity", "of": {"temperature_K": 300}, "method": {"name": "harmonic phonons by finite displacements in r²SCAN", "program": "Our DFT code for the forces and phonopy 4.13 for the interpolation, with our own scripts for the force constants and sums", "known_error": "In our tests of r²SCAN, 11 of 136 crystals with a measured structure had an imaginary mode, and in 7 crystals whose lowest mode was at 20i to 73i cm⁻¹, VASP's lay within 9 cm⁻¹ of it."}, "notes": ["The remaining notes are on the crystal's structure and ground state.", "Where the moments lie on non-metals, the gap in r²SCAN can be far narrower than a hybrid functional's.", "r²SCAN can choose the wrong magnetic order, or give one to a crystal that really has none."], "caution": "Some of these results are doubtful; see the notes after them.", "structure": {"cell": {"a": 9.392, "c": 6.848}, "sites": [["Ca", "4f", "1/3", "2/3", 0.0023], ["Y", "6h", 0.0057, 0.2567, 0.25], ["Si", "6h", 0.3873, 0.3651, 0.25], ["O", "2a", 0, 0, 0.25], ["O", "6h", 0.1755, 0.7008, 0.25], ["O", "6h", 0.5275, 0.1147, 0.25], ["O", "12i", 0.0891, 0.3277, 0.5647]], "relaxed_in": "r²SCAN", "starting_structure": "a calculated one from the Materials Project"}, "values": {"conductivity_W_per_m_K": null}, "ground_state": {"method": "r²SCAN", "program": "our DFT code", "energy_above_hull_meV_per_atom": 37, "magnetic_order": "ferromagnetic", "kind_of_order_is_decided_in_this_method": false}, "notes_on_the_results": {"notes": ["Those differ slightly, which adds to the error of any difference between the runs, and can by itself fail a check.", "No conductivity was calculated, since the Boltzmann equation needs every phonon to be real.", "There are imaginary modes at 2 of the 4 wavevectors that were calculated. The lowest calculated mode is 52i cm⁻¹ at Γ. It has 65% of its kinetic energy on O and 22% on Ca. O moves furthest. So the crystal would distort at 0 K, unless zero-point motion prevents it. Heat can make such a structure stable, which harmonic phonons can't show.", "The remaining notes are on the crystal's structure and ground state.", "The magnetic order is undecided, since the lowest states are too close to rank with confidence."]}, "run_times": {"this_property": ["Our DFT code, r²SCAN single point, 59 runs (spin-polarised): from 42 s (42 atoms, 6×6×6 k-mesh) to 8.1 min (84 atoms, 108 k-points) on 16 vCPUs, summing to 4.9 h.", "Our DFT code, r²SCAN single point, 11 runs (84 atoms, 108 k-points, spin-polarised): 3.7 to 5.4 min each on 32 vCPUs, summing to 52 min.", "Our DFT code, r²SCAN single point, 38 runs (84 atoms, 108 k-points, spin-polarised): 33 min to 1.7 h each on 16 vCPUs, summing to 37 h.", "Our DFT code, PBEsol single point (42 atoms, 36 k-points, spin-polarised): 27 s on 4 vCPUs (AMD EPYC).", "Our DFT code, PBEsol single point (42 atoms, 216 k-points, spin-polarised): 43 s on 16 vCPUs (AMD EPYC).", "Our DFT code, PBEsol relaxation, 2 runs (42 atoms, 96 k-points, spin-polarised, 7 steps): 22 to 33 s each on 16 vCPUs (AMD EPYC).", "Our DFT code, PBEsol single point with band energies, 2 runs (42 atoms, 216 k-points, spin-polarised): 26 s (bands at 17 k-points) and 63 s (bands at 82 k-points) on 16 vCPUs (AMD EPYC).", "phonopy, phonon spectrum and thermal properties from given force constants (42 atoms): 4 s on 4 vCPUs (Intel Xeon).", "phonopy, phonon density of states from given force constants (42 atoms): 3 s on 4 vCPUs (Intel Xeon).", "Together these used 699 vCPU-hours."]}}